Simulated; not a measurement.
{"formula": "Ba2MnTeSe2", "space_group": "Pnma", "property": "a calculation that gave no result", "of": {"calculation": "the electrons' response", "settings": {"functional": "hse06"}}, "method": {"name": "the electrons' response in HSE06, for the crystal as relaxed in r²SCAN+rVV10", "program": "dft"}, "notes": ["The remaining notes are on the crystal's structure and ground state.", "Without a U, the gap in r²SCAN+rVV10 of a compound with moments on an open d shell can be several times too narrow.", "r²SCAN+rVV10 can choose the wrong magnetic order, or give one to a crystal that really has none."], "structure": {"cell": {"a": 9.248, "b": 4.597, "c": 18.074}, "sites": [["Ba", "4c", 0.0826, 0.25, 0.2122], ["Ba", "4c", 0.2274, 0.25, 0.9573], ["Mn", "4c", 0.1354, 0.25, 0.6371], ["Te", "4c", 0.0034, 0.25, 0.4016], ["Se", "4c", 0.1823, 0.25, 0.7734], ["Se", "4c", 0.3768, 0.25, 0.5733]], "relaxed_in": "r²SCAN+rVV10", "starting_structure": "a calculated one from the Materials Project"}, "ground_state": {"method": "r²SCAN+rVV10", "program": "dft", "energy_above_hull_meV_per_atom": 0, "magnetic_order": "antiferromagnetic"}, "notes_on_the_results": {"notes": ["It was stopped before it finished."]}, "run_times": {"this_calculation": ["HSE06 single point (48 atoms, 4 k-points, spin-polarised): 3.2 min on 16 vCPUs (Intel Xeon).", "HSE06 DFPT permittivity and Born charges with their ground state, unfinished (48 atoms, 4 k-points, spin-polarised): 10 h on 32 vCPUs (Intel Xeon).", "Together these used 321 vCPU-hours."]}}